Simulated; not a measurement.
{"fragment": "N2H4", "formula": "H4N2", "covered_by": "CH2CHCH2*, 3 in the cell, or 2.9 a nm²", "face": "Ir(111)", "about": "Part of a network of reactions for the thermal atomic layer deposition of Ir on itself. The slab was cut from the crystal at rev-vdW-DF2's lattice (a = 3.859 Å), and is 11.1 Å thick, with its lowest 67% of atoms held. In rev-vdW-DF2's tests of this slab with Cl, CO and an adatom, a finer k-mesh than the energies' moved an energy of adsorption by up to 0.02 eV (1.0%), a wider cell (where the site was the same) by 0.05 eV (2.3%), and more held layers by 0.06 eV (2.9%), where the percentages are of those energies' mean size.", "method": "Plane-wave PAW DFT in our DFT code. rev-vdW-DF2 made the structures and vibrations, from starts that learned potentials proposed, and r²SCAN+rVV10, optB88-vdW and RPBE are single points on those structures. optB88-vdW is close kin to rev-vdW-DF2, so their agreement shows little. RPBE has no dispersion, so it binds large fragments too weakly, to the slab and to each other. A star marks what is adsorbed. Energies are electronic, with no zero-point energy unless they say so. PET-MAD ran with D3 dispersion. The slab is Ir96, with its lowest 64 atoms held, in a cell of 1.03 nm² by 27.5 Å, with a dipole correction. Its k-mesh is 2×2 shifted for structures and 3×3 shifted for energies, which are extrapolated from a Gaussian smearing of 0.2 eV. Each energy had a search for lower electronic states. rev-vdW-DF2's also tested for a magnet, and the other methods have spin only where it found one. In a bond or a structure the slab's atoms are marked (s) and the layer's (l), and z is from the slab's highest atom under the layer alone. Atoms count as bonded within 1.22 times the sum of their covalent radii plus 0.1 Å, and hollows of different stacking aren't told apart. Wavenumbers are with the slab held still, so by the reduced mass the stretch of a bond to one of its atoms is too low, by up to about half where that atom is much the lighter. The layer is held still too, so the stretch of a heavy atom's bond to one of its light atoms can be several times too low. The layer's copies are spectators, and whatever the equation names is added to them. Every structure has that same count, which stay whole on the slab but are arranged anew, and its energy is taken against the layer alone, as its own search arranged it, which needn't be the lowest way. What is added can squeeze the spectators into the rest of a small cell, which can cost more than on a wide face at this coverage. Only a metal atom that is added, bare or in a complex, may bond to spectators, and not if one of its ligands is their like. Any other bond to one counts as another species, and so as another step. Whether such a layer would form, or last at a process's temperature, isn't tested here.", "the_layer_alone_in_rev-vdW-DF2": {"copies_by_their_bonds": {"C to 1 Ir (×3)": 3}}, "known_errors": ["Against 9 binding energies of H, O and small molecules on Ru, Rh and Ir, derived from measurements, the mean absolute error was 0.33 eV (29% of the mean size) in rev-vdW-DF2, 0.49 (43%) in r²SCAN+rVV10, 0.33 (29%) in optB88-vdW and 0.29 (25%) in RPBE. In rev-vdW-DF2, all of them were too strong. RPBE's error is mostly that of NH₃ and two alkanes, which it binds too weakly or not at all. In rev-vdW-DF2, 7 differences between them of over 0.2 eV (0.61 on average) were 25% off, and 100% had the right sign. So rev-vdW-DF2 missed our pass mark (0.2 eV and 25%, with differences under 50% off and 85% right in sign). Trends between faces are barely tested. No measured case had a halogen, a precursor or a large ligand, or was on Mo or a compound.", "That check is of clean faces. Among spectators only two values were checked, water's binding among O on Ru and CO's barrier to burning among O on Rh (with 0.44 of a layer, against the measured 0.5), and the mean absolute error was 0.18 eV (20% of the mean size) in rev-vdW-DF2, 0.33 (37%) in r²SCAN+rVV10, 0.18 (21%) in optB88-vdW and 0.27 (30%) in RPBE. These are too few for a pass.", "A lower arrangement may exist. A fragment that is no step's reactant has seldom had such a start.", "Of 161 random states and tops on covered faces, a search twice as long from another seed found one lower by over 0.1 eV for 29 (18%), by 1.12 eV at most, and only a higher one for 25. It found one for 1 of the 2 that had none.", "In 14 random cases with no spin in the narrower cells, VASP's r²SCAN+rVV10 gave the saddles' heights over their two ends within 0.008 eV of this program's on average (1.0% of their mean size), and 0.04 eV at worst."], "search": "The learned potential PET-MAD relaxed 72 starts, and then 32 changes to the lowest. Another learned potential relaxed the lowest again. DFT relaxed 5 of the proposed structures.", "reaction": "N2H4(g) → N2H4*", "its_energy_eV": {"covered": {"rev-vdW-DF2": -1.15, "r²SCAN+rVV10": -1.33, "optB88-vdW": -1.08, "RPBE": 0.08, "range": "1.41 eV, 155% of their mean size (0.25 eV without RPBE)", "signs": "differ, but only by RPBE's"}, "clean": {"rev-vdW-DF2": -1.73, "r²SCAN+rVV10": -1.99, "optB88-vdW": -1.65, "RPBE": -0.74}}, "rise_from_the_clean_face_eV": {"rev-vdW-DF2": 0.58, "r²SCAN+rVV10": 0.67, "optB88-vdW": 0.57, "RPBE": 0.82, "range": "0.25 eV, 38% of their mean size (0.10 eV without RPBE)", "signs": "agree"}, "in_rev-vdW-DF2": {"bonded": "N to 1 Ir", "bonded_on_the_clean_face": "N to 1 Ir (×2)", "bonds_to_the_slab_Å": {"N4–Ir(s)": [2.14]}, "own_bonds_Å": {"N1–H2": 1.03, "N1–H3": 1.03, "N1–N4": 1.45, "N4–H5": 1.03, "N4–H6": 1.03}, "bader_charge_e": 0.21, "bader_charges_e": {"N1": -0.64, "H2": 0.35, "H3": 0.36, "N4": -0.65, "H5": 0.39, "H6": 0.4}, "work_function_eV": {"the_layer_alone": 4.14, "with_it": 4.25}, "wavenumbers_cm-1": "60 119 175 241 253 433 625 900 1081 1109 1200 1426 1550 1606 3224 3287 3314 3385", "to_the_nearest_spectators_Å": ["H6–H(l) 1.92", "H6–H(l) 1.99", "H2–H(l) 2.95"], "structure_Å": "N1 0.00 0.00 2.73; H2 -0.54 -0.81 2.39; H3 -0.51 0.81 2.33; N4 1.24 -0.05 1.98; H5 1.75 0.82 2.20; H6 1.79 -0.82 2.38; Ir(s) 1.24 -0.22 -0.15; H(l) 1.22 -2.65 2.22; H(l) 3.78 -0.85 2.50; H(l) -2.82 -2.68 2.54"}, "run_times": ["a search for a fragment's layers with the learned potential PET-MAD (152 atoms): 3,305 s on 16 vCPUs (AMD EPYC).", "anneals by molecular dynamics, and relaxations with a learned potential, and not DFT (120 atoms): 92 s on one shared H100.", "relaxations with a learned potential, and not DFT, 2 runs (120 to 126 atoms): 1 to 2 s each on one shared H100.", "rev-vdW-DF2 relaxation of a slab in our DFT code, 10 runs (120 to 126 atoms): 122 to 543 s each on 16 vCPUs (AMD EPYC, Intel Xeon).", "rev-vdW-DF2 single point on a slab in our DFT code, with a search for lower electronic states, 4 runs (120 to 126 atoms): 62 to 760 s each on 16 vCPUs (AMD EPYC).", "a search for a fragment's poses with the learned potential PET-MAD (102 atoms): 273 s on 16 vCPUs (AMD EPYC).", "a search for a fragment's poses among spectators with the learned potential PET-MAD (126 atoms): 757 s on 16 vCPUs (AMD EPYC).", "r²SCAN+rVV10 single point on a slab in our DFT code, with a search for lower electronic states, 2 runs (120 to 126 atoms): 241 to 332 s each on 16 vCPUs (AMD EPYC).", "optB88-vdW single point on a slab in our DFT code, with a search for lower electronic states, 2 runs (120 to 126 atoms): 81 to 89 s each on 16 vCPUs (AMD EPYC).", "RPBE single point on a slab in our DFT code, with a search for lower electronic states, 2 runs (120 to 126 atoms): 85 to 95 s each on 16 vCPUs (AMD EPYC).", "rev-vdW-DF2 force constants of an adsorbate by finite differences in our DFT code (126 atoms): 901 s on 16 vCPUs (AMD EPYC)."]}